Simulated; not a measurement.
{"formula": "Ag4Se2F", "space_group": "Cmcm", "property": "optical response and colour of a metal", "method": {"name": "r²SCAN", "program": "dft", "known_error": "In our tests on 21 metals, its reflectance near 633 nm missed the measured one by 4 percentage points in the median, but by 19 to 28 in copper, TiN and AuAl₂, and in an earlier test by 38 in VN."}, "notes": ["The spectrum is that of independent particles, without local fields or spin–orbit coupling. The free electrons' damping isn't calculated, but taken as 0.1 eV. The transitions between bands are smeared by 0.1 eV, and their lifetimes, which would smooth peaks and dips, are left out.", "A reflectance is a flat surface's at normal incidence, and the colour is that of its mirror reflection in daylight. They and ε are means over polarisations. The film is free-standing and has that mean ε, and the sunlight is AM1.5G. The sphere is far smaller than the wavelength, and a value for a range is a mean over photon energy. The dip is the lowest clear local minimum from 390 to 750 nm, and its place is only rough.", "The lowest plasmon is taken as the first energy at which ε₁ rises through zero with an ε₂ under 2, or under 5 if that zero is sharp."], "caution": "Some of these results are doubtful; see the notes after them.", "structure": {"cell": {"a": 3.723, "b": 8.837, "c": 16.281}, "sites": [["Ag", "4a", 0, 0, 0], ["Ag", "4c", 0, 0.3906, 0.25], ["Ag", "8f", 0, 0.3336, 0.6467], ["Se", "8f", 0, 0.3728, 0.0916], ["F", "4c", 0, 0.1013, 0.25]], "relaxed_in": "r²SCAN", "starting_structure": "a calculated one from the Alexandria database"}, "values": {"unscreened_plasma_energy_of_free_electrons_eV": 3.01, "least_unscreened_plasma_energy_over_polarisations_eV": 0.62, "polarisation_of_plasmon_and_onset": "along a", "lowest_plasmon_eV": null, "interband_onset_eV": 0.41, "reflectance_percent": {"450 nm": 26, "550 nm": 21, "633 nm": 22, "650 nm": 26}, "permittivity_at_633_nm": {"ε1": 3.3, "ε2": 3.1}, "dip_in_reflectance": {"wavelength_nm": 600, "reflectance_percent": 19}, "interband_ε2": {"0.5 eV": 1.3, "0.75 eV": 5.8, "1 eV": 7.7, "1.25 eV": 10, "1.5 eV": 5.5, "2 eV": 2.7, "3 eV": 6.2, "5 eV": 6.0}, "colour_CIELAB": {"L*": 53, "a*": 2, "b*": -9, "C*": 9}, "sunlight_absorbed_by_an_opaque_piece_percent": 63, "daylight_through_a_10_nm_film_percent": 71, "width_of_hyperbolic_range_eV": 0.93, "absorption_of_a_small_sphere_in_water_um2_per_um3": {"400 to 700 nm": 11, "700 to 1350 nm": 13}, "mean_interband_ε2_from_800_to_2500_nm": 6.8}, "ground_state": {"method": "r²SCAN", "program": "dft", "energy_above_hull_meV_per_atom": 35, "magnetic_order": "none"}, "notes_on_the_results": {"notes": ["The free electrons' plasma energy is 3.01 eV (5.0 along a, 0.6 along b and 1.3 along c). The plasmon is given for light polarised along a, where the crystal conducts best. That polarisation's ε₁ first rises through zero at 1.99 eV, but with an ε₂ of 2.5 that is too damped to count as a plasmon. With such a loss a zero counts only if its width is under a fifth of its energy, and this one's width is 0.68 eV. That polarisation has no plasmon up to 23 eV.", "Up to 8 eV, the mean ε₂ of the transitions between bands has local peaks of 10 at 1.2 eV and 8.9 at 3.4 eV. For light polarised along a, the ε₂ of the transitions between bands first reaches 1 at 0.41 eV.", "At 633 nm, by axis, ε is −0.26 + 2.5i along a, 8.2 + 4.0i along b and 2.1 + 2.8i along c. Depending on the polarisation, it reflects 25% along a, 26% along b and 15% along c, a contrast of 12 points by the unrounded values.", "Between 0.5 and 5 eV, a small sphere of it in water absorbs with its most prominent peak at 1.61 eV, where its cross-section for each volume is 26 μm² per μm³ and ε is −3.5 + 3.1i for the polarisation that absorbs most. By 5 eV that cross-section has risen further, to 49. The sphere's plasmon needs ε₁ near −3.5 and a small ε₂.", "From 0.3 eV, the lowest energy that is looked at, to 1.23 eV the crystal is hyperbolic: ε₁ is negative for one polarisation and positive for another, and in both larger in size than ε₂. The loss matters least at 0.53 eV, where ε is −75 + 19i along a, 14 + 1.3i along b and 13 + 2.5i along c. Its upper end is set by the positive ε₁, and just beyond it ε is 12 + 12i along b.", "r²SCAN puts the filled d bands of Ag too high, so any transitions from them begin too low, in a true metal by some tenths of an eV. Its free electrons move almost only along one direction. Such a metal often opens a gap by a Peierls distortion, which needs a larger cell or less symmetry than the relaxation allows."]}, "run_times": {"this_property": ["r²SCAN single point with independent-particle optics (14 atoms, 324 k-points, 194 bands, k·p interpolation between the k-points): 4.7 min on 16 vCPUs (Intel Xeon)."]}}